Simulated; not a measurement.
{"formula": "Hf2ZrNiCu2Ga3", "space_group": "Amm2", "property": "orbital make-up of the electronic states", "method": {"name": "r²SCAN, with Löwdin's projections of the states", "program": "our DFT code", "known_error": "In our tests on 61 crystals, our DFT code and VASP agreed within 0.05 eV on a centre and 1 point on a share nine times in ten, but another choice of orbitals often changes a share by 10 to 60% of itself, and typically moves a centre by 0.1 eV, or by 0.3 for an early metal's d and 0.7 for a metal's p."}, "notes": ["Our DFT code projects the states on free atoms' orbitals, made orthogonal by Löwdin's method, and our own script averages over energy, so counts and shares are approximate.", "A shell's centre is the mean energy of the middle 80% of its filled states, over all its element's atoms, and its marks are the means around their 10% and 90% points. Its count includes its share of the bonds, so a formally empty shell has one too.", "Energies are from the Fermi level, and states are counted down to −12 eV, or −17 for Hf 5d, Zr 4d, Ga 4s and Ga 4p. A shell may have gaps between its marks, so its centre is a mean and needn't be a level. Weight in a distant band can pull a mark far out, and the centre too.", "Densities of states are of both spins, and are converged to about 5%, except beside narrow peaks and in dips. Those at the Fermi level are averaged over about 0.1 eV, so beside a steep edge they take in its tail.", "The rest of the states lies in shells that aren't named, such as most elements' outer s, or in no orbital, as between the atoms. Most metals' empty p shells aren't projected on, so their neighbours' counts and shares take in part of that weight.", "These states are calculated without spin–orbit coupling, which would split Hf 5d."], "values": {"filled_shells": {"Hf 5d": {"electrons_per_atom": 3.1, "centre_eV": -2.28, "lower_mark_eV": -5.8, "upper_mark_eV": -0.3}, "Zr 4d": {"electrons_per_atom": 3.1, "centre_eV": -2.09, "lower_mark_eV": -5.5, "upper_mark_eV": -0.3}, "Ni 3d": {"electrons_per_atom": 8.8, "centre_eV": -2.32, "lower_mark_eV": -3.3, "upper_mark_eV": -1.2}, "Cu 3d": {"electrons_per_atom": 9.6, "centre_eV": -3.71, "lower_mark_eV": -4.4, "upper_mark_eV": -2.8}, "Ga 4s": {"electrons_per_atom": 1.1, "centre_eV": -7.08, "lower_mark_eV": -9.6, "upper_mark_eV": -2.7}, "Ga 4p": {"electrons_per_atom": 2.6, "centre_eV": -3.18, "lower_mark_eV": -7.0, "upper_mark_eV": -0.7}}, "states_at_the_fermi_level_per_eV_per_atom": 0.34, "mean_states_per_eV_per_atom_in_ranges_from_the_fermi_level": {"−1.5 to 0 eV": 0.69, "−0.3 to 0 eV": 0.46, "0 to 0.3 eV": 0.29, "0 to 1.5 eV": 0.46}, "shares_at_the_fermi_level_percent": {"Hf 5d": 38, "Zr 4d": 22, "Ga 4p": 16, "Cu 3d": 9, "Ni 3d": 7, "Ga 4s": 1, "the rest": 7}, "states_at_the_fermi_level_per_eV_per_atom_of_its_element": {"Hf 5d": 0.58, "Zr 4d": 0.68, "Ni 3d": 0.21, "Cu 3d": 0.14, "Ga 4s": 0.008, "Ga 4p": 0.16}}, "structure": {"cell": {"a": 3.894, "b": 11.246, "c": 6.446}, "sites": [["Hf", "4d", 0, 0.2051, 0], ["Zr", "2a", 0, 0, 0.3838], ["Ni", "2a", 0, 0, 0.7992], ["Cu", "4e", 0.5, 0.1682, 0.2943], ["Ga", "2b", 0.5, 0, 0.0432], ["Ga", "4e", 0.5, 0.1235, 0.671]], "relaxed_in": "r²SCAN", "starting_structure": "a calculated one from the Open Quantum Materials Database"}, "ground_state": {"method": "r²SCAN", "program": "our DFT code", "energy_above_hull_meV_per_atom": 11, "magnetic_order": "none"}, "notes_on_the_results": {"notes": ["Within 1.5 eV of the Fermi level the density of states, per eV and atom and averaged over about 0.1 eV, is highest (0.89) at −0.45 eV. Within 1.5 eV of the Fermi level it is lowest (0.26) at +0.25 eV."]}, "run_times": {"this_property": ["Our DFT code, r²SCAN single point with density of states (9 atoms, 441 k-points, 2,448-point k-mesh for the density of states): 63 s on 16 vCPUs (AMD EPYC)."]}}